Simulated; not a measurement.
{"formula": "Zr2AsP", "space_group": "R3m", "property": "optical response and colour of a metal", "method": {"name": "r²SCAN", "program": "dft", "known_error": "In our tests on 21 metals, its reflectance near 633 nm missed the measured one by 4 percentage points in the median, but by 19 to 28 in copper, TiN and AuAl₂, and in an earlier test by 38 in VN."}, "notes": ["The spectrum is that of independent particles, without local fields or spin–orbit coupling. The free electrons' damping isn't calculated, but taken as 0.1 eV. The transitions between bands are smeared by 0.1 eV, and their lifetimes, which would smooth peaks and dips, are left out.", "A reflectance is a flat surface's at normal incidence, and the colour is that of its mirror reflection in daylight. They and ε are means over polarisations. The film is free-standing and has that mean ε, and the sunlight is AM1.5G. The sphere is far smaller than the wavelength, and a value for a range is a mean over photon energy. The dip is the lowest clear local minimum from 390 to 750 nm, and its place is only rough.", "The lowest plasmon is taken as the first energy at which ε₁ rises through zero with an ε₂ under 2, or under 5 if that zero is sharp. The strongest peak of energy loss can lie far higher. Over 8 eV ε₁ often grazes zero, so the plasmon can be many eV wide, and another zero could have counted. Its energy hasn't been tested against measurement."], "caution": "The crystal's structure or ground state is in some doubt; see the notes after the results.", "values": {"unscreened_plasma_energy_of_free_electrons_eV": 1.58, "least_unscreened_plasma_energy_over_polarisations_eV": 1.07, "polarisation_of_plasmon_and_onset": "across c", "lowest_plasmon_eV": 18.69, "interband_onset_eV": null, "reflectance_percent": {"450 nm": 44, "550 nm": 50, "633 nm": 50, "650 nm": 50}, "permittivity_at_633_nm": {"ε1": 6.5, "ε2": 22}, "dip_in_reflectance": {"wavelength_nm": 460, "reflectance_percent": 44}, "interband_ε2": {"0.5 eV": 26, "0.75 eV": 53, "1 eV": 39, "1.25 eV": 29, "1.5 eV": 22, "2 eV": 22, "3 eV": 17, "5 eV": 10}, "colour_CIELAB": {"L*": 76, "a*": -1, "b*": 5, "C*": 5}, "sunlight_absorbed_by_an_opaque_piece_percent": 47, "daylight_through_a_10_nm_film_percent": 24, "width_of_hyperbolic_range_eV": 0.0, "absorption_of_a_small_sphere_in_water_um2_per_um3": {"400 to 700 nm": 13, "700 to 1350 nm": 4.9}, "mean_interband_ε2_from_800_to_2500_nm": 36}, "structure": {"cell": {"a": 3.725, "c": 19.439}, "sites": [["Zr", "3a", 0, 0, 0], ["Zr", "3a", 0, 0, 0.1835], ["As", "3a", 0, 0, 0.4239], ["P", "3a", 0, 0, 0.5925]], "relaxed_in": "r²SCAN", "starting_structure": "a calculated one from the Alexandria database"}, "ground_state": {"method": "r²SCAN", "program": "dft", "energy_above_hull_meV_per_atom": 48, "magnetic_order": "none"}, "notes_on_the_results": {"notes": ["The free electrons' plasma energy is 1.58 eV (1.8 across c and 1.1 along c). The plasmon is given for light polarised across c, where the crystal conducts best. That polarisation's ε₁ first rises through zero at 0.21 eV, but with an ε₂ of 40 that is too damped to count as a plasmon. The lowest zero that is sharp, or has little loss, is the plasmon at 18.69 eV.", "Up to 8 eV, the mean ε₂ of the transitions between bands has a local peak of 53 at 0.8 eV. For light polarised across c, the ε₂ of the transitions between bands is already over 1 at 0.3 eV, the lowest energy that is looked at, so no onset is given. A clear window, in which it stays under 1 just above the plasmon, is looked for only where the plasmon lies under 5 eV.", "At 633 nm, by axis, ε is 6.1 + 17i across c and 7.1 + 32i along c. Depending on the polarisation, it reflects 46% across c and 58% along c, a contrast of 12 points.", "The absorption of a small sphere of it in water has no strong, clear peak between 0.5 and 5 eV, but rises to 46 μm² per μm³ by 5 eV. The sphere's plasmon needs ε₁ near −3.5 and a small ε₂.", "From 4.22 eV to 5.07 eV, ε₁ is negative for one polarisation and positive for another, and that is the widest of several such stretches. But to count as hyperbolic it has to be larger in size than ε₂ in both, and no such range is 0.05 eV wide. Within that stretch it comes nearest at 4.48 eV, where ε is 2.2 + 11i across c and −0.95 + 11i along c.", "The remaining notes are on the crystal's structure and ground state.", "The crystal lies 48 meV per atom above another structure of this formula, one built by analogy with a form of Zr₂SbP, in space group P6_3/mmc."]}, "run_times": {"this_property": ["r²SCAN single point with independent-particle optics (4 atoms, 864 k-points, 57 bands, k·p interpolation between the k-points): 45 s on 4 vCPUs (Intel Xeon)."]}}